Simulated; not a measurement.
{"formula": "La2ZrTiIr2", "space_group": "Ibam", "property": "Bader charges", "method": {"name": "r²SCAN, with Bader's analysis of the density", "program": "our DFT code", "known_error": "In our tests on over 100 crystals, our DFT code's and VASP's mean charges of an element differed by 0.01 e in the median, and by about 0.3 e at most, in perchlorates, where our DFT code's match a calculation with all the electrons."}, "notes": ["A Bader charge is not an oxidation state: in a salt it's usually smaller, and in an alloy it also counts how the atoms share the space.", "Our own script averages the atoms' charges, and gives any maximum of the density on a bond between two like atoms of a non-metal or metalloid to those atoms.", "Electrons between the atoms, as in an electride, count as an atom's unless the density has a maximum there.", "The values leave out spin–orbit coupling."], "structure": {"cell": {"a": 6.488, "b": 13.435, "c": 6.518}, "sites": [["La", "8j", 0.2221, 0.3137, 0], ["Zr", "4a", 0, 0, 0.25], ["Ti", "4b", 0.5, 0, 0.25], ["Ir", "8j", 0.2334, 0.5958, 0]], "relaxed_in": "r²SCAN", "starting_structure": "a calculated one from the Alexandria database"}, "values": {"mean_charges_e": {"La": 1.18, "Zr": 1.38, "Ti": 1.34, "Ir": -2.54}, "mean_basin_volumes_Å3": {"La": 25.0, "Zr": 15.5, "Ti": 10.8, "Ir": 32.9}}, "ground_state": {"method": "r²SCAN", "program": "our DFT code", "energy_above_hull_meV_per_atom": 22, "magnetic_order": "none"}, "run_times": {"this_property": ["Our DFT code, r²SCAN single point with Bader charges (12 atoms, 320 k-points): 23 s on 16 vCPUs (Intel Xeon)."]}}